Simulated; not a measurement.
{"formula": "MgCoRh2", "space_group": "P4/mmm", "property": "magnetocrystalline anisotropy and orbital moments", "method": {"name": "r²SCAN with spin–orbit coupling, in the projected form, by second variation, summed by tetrahedra", "program": "dft", "known_error": "On 20 ferromagnetic metals in our tests, given their measured structures and orders, it had the measured easy direction for 16 and the anisotropy constant within a factor of two for 10, but another order can reverse its sign. r²SCAN has no unique form for spins that can tilt. On 60 random magnets with small cells, in the DFT code but with smearing, older PAW data and coarser k-meshes, the spin–orbit part in its multicollinear form, which we trust less, differed from the projected form's by a median of 21%, and had the other sign for 6. In the projected form, second variation came within 10% of self-consistent runs for 56 of the 58 of those that had both."}, "notes": ["The anisotropy is for 0 K, and includes the dipolar energy. We haven't tested the orbital moments against measurements.", "The remaining notes are on the crystal's structure and ground state.", "r²SCAN puts the magnetic metals Cr, Fe and Co too low in energy beside many of their compounds, so one that has been made can seem unstable, most of all where that element is among its competing phases.", "r²SCAN can give a metal moments that are too large, or that the real one lacks, and can choose the wrong order."], "caution": "Some of these results are doubtful; see the notes after them.", "values": {"anisotropy_constant_MJ_per_m3": 0.0012, "anisotropy_energy_meV_per_magnetic_atom": 0.0004, "easy_axis": "c", "direction_is_clear_of_the_k_point_error": false, "spin_magnetisation_T": 0.79, "orbital_moments_μB": {"spins along c": {"Co": 0.072, "Rh": 0.074}, "spins along a": {"Co": 0.074, "Rh": 0.066}}}, "structure": {"cell": {"a": 3.019, "c": 6.125}, "sites": [["Mg", "1a", 0, 0, 0], ["Co", "1b", 0, 0, 0.5], ["Rh", "2h", 0.5, 0.5, 0.2697]], "relaxed_in": "r²SCAN", "starting_structure": "a calculated one from the Alexandria database"}, "ground_state": {"method": "r²SCAN", "program": "dft", "energy_above_hull_meV_per_atom": 21, "magnetic_order": "ferromagnetic"}, "notes_on_the_results": {"notes": ["Spin–orbit coupling is added to the collinear state by second variation. In r²SCAN the spin moments within atomic spheres are Mg −0.04, Co 2.45, Rh 0.77 μB. The magnetic atoms are taken to be those of Co.", "The easy axis comes out as c. Spins at right angles to it, along a, cost 0.0004 meV per magnetic atom more, so K = 0.001 MJ/m³, to within about 0.112 from the k-points and how they are summed. K is too near its error, so which direction is easier isn't settled.", "In meV per magnetic atom, the energy along a less that along c is made of −0.029 from spin–orbit coupling in second variation with smearing, +0.078 from removing the smearing and −0.048 from the dipolar fields between the atoms (without a sample's shape). Half the change in each element's spin–orbit energy is Mg −0.002, Co −0.065, Rh +0.057. That splits what two elements cause together equally between them, and would add up to the first part if second order were exact. Here the shares add up to −0.010, which is far from it, so they are at best a rough guide to which element causes the anisotropy.", "Orbital moments are means over a site's atoms, projected on orthogonalised (Löwdin) atomic orbitals, in second variation, and positive where parallel to the atom's spin.", "The anisotropy field 2|K|/M would be 0.0039 T and the hardness 0.05, but no field, magnetic hardness or energy product is given as a value, since K's sign isn't settled.", "The dipolar part is summed over the spin density of the run without spin–orbit coupling. It leaves out each atom's field on itself, taking an atom to be all the points that lie nearest to it.", "In its projected form, r²SCAN sees the spin density only along the direction that is being tested, so a tilt of the spins away from that direction has no exchange field.", "By the DFT code's own check, second variation's spin–orbit part may be off even in sign, through terms of higher order in the coupling or too coarse a k-mesh.", "The finest k-mesh has 23,328 points. The directions' energies are summed on it by tetrahedra, which have no smearing but converge more slowly with the k-mesh. The density, the spin and orbital moments and the elements' shares have a Gaussian smearing of 0.1 eV. The PAW data and the cutoff, of 561 eV, are the defaults of the DFT code.", "The remaining notes are on the crystal's structure and ground state.", "The ground state leaves out spin–orbit coupling, which is strong on Rh, and can change or remove the moments, and with them the order and any gap."]}, "run_times": {"this_property": ["r²SCAN single point (4 atoms, 864 k-points, spin-polarised): 22 s on 4 vCPUs (Intel Xeon).", "NumPy and SciPy, dipolar sum over the spin density: 2 s on 4 vCPUs (Intel Xeon).", "r²SCAN single point with force-theorem magnetic anisotropy, continued from the converged state, 2 runs (4 atoms, 864 k-points, spin-polarised): 2.0 min (6,912-point k-mesh for the non-self-consistent bands) and 3.5 min (23,328-point k-mesh for the non-self-consistent bands) on 4 vCPUs (Intel Xeon).", "Together these used 24 vCPU-minutes."]}}